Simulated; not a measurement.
{"film": "amorphous In–Ga–Zn oxide (In:Ga:Zn = 1:1:2)", "defect": "one added H", "method": "Plane-wave PAW DFT in VASP 6.6.1, with the potentials In_d, Ga_d_GW, Zn, O and H, at 450 eV, in a periodic amorphous cell of about 72 metal atoms, made self-consistent at the one k-point (¼, ¼, ¼). Each run begins with a rough one in PBEsol, which in a charged cell gives a BRMIX warning, as it starts from neutral atoms. Every run is a single point at a structure that r²SCAN relaxed in our DFT code, in a cell that a learned potential had quenched. A defect's structure is a minimum from a search about one site. It needn't be the lowest there, nor its charge the stable one. The cell has one defect for about 100 O, and a uniform background cancels any charge. Its O are matched to the perfect film's by the least movement, which also names any vacant site, and a distance from the defect is from the nearest of that site and its H. r²SCAN and LAK are meta-GGAs, and HSE06 is a screened hybrid. A quadrupole coupling, as NMR sees it, is C_Q = eQV_zz/h, where V_zz is the largest principal value in size of the electric field gradient at the nucleus, with the atoms at rest and no spin. η is that tensor's asymmetry, from 0 to 1, and near 1 the sign of C_Q means little. Q is 2.85783 for ²H, −25.58 for ¹⁷O, 772 for ¹¹⁵In, 107 for ⁷¹Ga and 122 for ⁶⁷Zn, in mb (Pyykkö, Mol. Phys. 116, 1328, 2018), the last good to 8%. The cores are frozen, so their polarisation is left out. The atoms described are any H, any hydroxyl's O, the nearest metal to any H on metal and, where electrons are trapped, the nearby metal or pair of metals whose spheres gain most s electrons in r²SCAN. Beside an H, those must also match the metals that hold the electrons in our DFT code. If that leaves no O or no metal, the most changed one is added, which is that within 4 Å whose 1s level the defect moves most, up or down. In, Ga and Zn count as bonded to O within 2.65, 2.35 and 2.5 Å, and to H within 2.45, 2.2 and 2.25, and H to O within 1.3.", "film's_making": "The film is modelled by 8 cubic, periodic and stoichiometric cells of 162 atoms, with no surface and no hydrogen of their own. A learned potential cooled each from a melt, at 30 K/ps from 1,900 to 700 K, at no pressure. Most compositions were cooled more slowly, but those like this one then tend to crystallise. r²SCAN relaxed the cells to zero pressure, though a cube keeps a shear stress of about 1 GPa, and aged them: it put a vacancy (neutral, and +2) or a proton at each O, or a hydride beside each metal atom, relaxed, undid that and relaxed again, and kept any form that was over 0.04 eV lower with no O–O or metal–metal bond. A wider search can still find lower ones. A sputtered or ALD film isn't made so, and its structure may differ.", "known_errors": "Against PySCF's r²SCAN with all electrons in 11 small molecules, the gradients at In, Ga and Zn were on average 10 to 12% too small with the usual potentials, and 2 to 4% with semicore ones, which free the next s and p shells. With either they were about 4% too small at O, and 3% too large at H. In four cells of amorphous InGaZnO₄, semicore potentials raised In's by 10%, Ga's by 9% and Zn's by 4%. No value here is corrected for that. In five defects' cells with the usual potentials, a cutoff of 600 eV or four k-points moved an element's in r²SCAN by under 1% on average. No larger cell was tried, and no second code has repeated a film.", "lab_check": "Against seven measured couplings of Zn, Ga and O in crystalline oxides and hydroxides, r²SCAN's median miss was 20%, which misses our bar of 15%, LAK's 20% and HSE06's 18%. r²SCAN's were 20 to 26% too small at three Ga, 43% at the one Zn, and up to 17% too large at three O. With semicore potentials, which we tried afterwards, its median miss was 18%. We found none at In or H, or in a film.", "series": "Quadrupole couplings: added H atoms in amorphous In–Ga–Zn oxide (In:Ga:Zn = 1:1:2)", "cell": {"name": "cell 2, site 115", "atoms_with_no_defect": "In18 Ga18 Zn36 O90", "side_Å": 12.79, "film's_density_g/cm³": 5.67}, "charge": "+1", "hydrogen_is": "a hydroxyl", "atoms_within_4_Å_of_the_defect_or_described_below,_by_their_numbers_in_this_cell,_xyz_in_Å": "H 162: 0.00 0.00 0.00; O 90: 0.76 -0.06 0.67; O 91: -1.35 -0.01 -0.82; In 13: 0.84 2.05 1.14; Zn 42: -0.14 -1.38 2.08; In 10: 2.35 -1.07 -0.81; In 11: -1.23 -2.17 -1.14; Zn 46: -2.61 -0.27 0.82; O 116: 0.72 -1.94 -1.84; O 140: -0.54 -2.81 0.76; O 128: 0.90 2.83 -0.88; O 144: -1.21 2.82 0.80; Ga 28: -2.24 0.88 -2.16; O 78: -1.88 -0.82 2.60; O 95: 2.01 0.88 -2.72; Ga 32: -0.87 3.41 -0.94; O 113: -3.10 -1.95 0.09; O 120: 2.57 -2.81 0.29; Ga 18: 1.15 -3.57 1.12; O 82: 0.75 2.19 3.20", "nuclei": [{"nucleus": "²H of atom 162", "is": "a hydroxyl's H", "neighbours_(and_how_many_O_each_metal_has)": "nearest O at 1.018 and 1.58 Å; its O has Zn at 2.13 Å (4 O), In at 2.17 Å (5 O), In at 2.39 Å (5 O)", "C_Q_MHz": {"r²SCAN": 0.155, "LAK": 0.151, "HSE06": 0.155}, "η": {"r²SCAN": 0.05, "LAK": 0.06, "HSE06": 0.05}}, {"nucleus": "¹⁷O of atom 90", "is": "a hydroxyl's O", "neighbours_(and_how_many_O_each_metal_has)": "Zn at 2.13 Å (4 O), In at 2.17 Å (5 O), In at 2.39 Å (5 O); H at 1.018 Å", "from_the_defect_Å": 1.02, "in_the_perfect_film": "Zn at 1.93 Å (4 O), In at 2.05 Å (5 O), In at 2.17 Å (5 O)", "moved_from_there_Å": 0.38, "in_the_perfect_film_in_r²SCAN": {"C_Q_MHz": 6.29, "η": 0.15}, "C_Q_MHz": {"r²SCAN": -2.66, "LAK": -3.02, "HSE06": -2.65}, "η": {"r²SCAN": 0.26, "LAK": 0.18, "HSE06": 0.34}}, {"nucleus": "⁶⁷Zn of atom 42", "is": "the most changed metal within 4 Å", "neighbours": "O at 1.90, 1.96, 1.99 and 2.13 Å; nearest metal Ga at 2.72 Å", "from_the_defect_Å": 2.5, "in_the_perfect_film": "O at 1.93, 1.93, 2.02 and 2.03 Å; nearest metal Ga at 2.71 Å", "moved_from_there_Å": 0.16, "in_the_perfect_film_in_r²SCAN": {"C_Q_MHz": 17.9, "η": 0.6}, "C_Q_MHz": {"r²SCAN": -20.7, "LAK": -21.1, "HSE06": -21.6}, "η": {"r²SCAN": 0.31, "LAK": 0.32, "HSE06": 0.29}}], "other_atoms_within_4_Å": {"columns": "the atom (and its neighbours), its distance from the defect in Å, C_Q in MHz in the perfect film in r²SCAN, the same here in r²SCAN, LAK and HSE06, and η here in r²SCAN", "rows": ["O 91 (InGaZn) 1.58 4.06 -3.31 -3.12 -3.43 0.84", "In 13 (5 O) 2.49 121 206 204 217 0.69", "In 10 (5 O) 2.71 -108 191 188 204 0.81", "In 11 (5 O) 2.74 -150 -185 -182 -196 0.91", "Zn 46 (4 O) 2.75 -17.7 -22.3 -22.5 -23.0 0.85", "O 116 (In2Zn) 2.77 5.89 6.04 5.53 6.32 0.44", "O 140 (InGaZn2) 2.96 -2.53 -2.28 -2.13 -2.46 0.45", "O 128 (In2GaZn) 3.10 2.84 3.12 2.95 3.31 0.70", "O 144 (InGa2) 3.17 5.56 5.53 5.20 5.75 0.53", "Ga 28 (4 O) 3.23 12.1 9.8 9.7 10.0 0.81", "O 78 (InZn3) 3.31 2.34 2.35 2.21 2.43 0.41", "O 95 (InZn2) 3.49 -2.50 -2.06 -1.84 -2.24 0.42", "Ga 32 (4 O) 3.64 17.6 17.8 17.7 18.6 0.62", "O 113 (In2Zn2) 3.66 2.21 2.35 2.21 2.42 0.63", "O 120 (InGaZn) 3.82 5.20 5.29 4.78 5.56 0.24", "Ga 18 (4 O) 3.91 23.7 24.2 24.2 25.0 0.41", "O 82 (InGaZn) 3.95 4.74 4.78 4.46 4.97 0.55"]}, "run_times": ["r²SCAN ground state, with core levels and field gradients, in VASP, 2 runs (162 to 163 atoms): 608 to 851 s each on 16 vCPUs (AMD EPYC).", "LAK ground state, with core levels and field gradients, in VASP (163 atoms): 1,068 s on 16 vCPUs (Intel Xeon).", "HSE06 ground state, with core levels and field gradients, in VASP (163 atoms): 4,520 s on 16 vCPUs (AMD EPYC)."]}